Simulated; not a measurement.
{"formula": "RbAuI3", "space_group": "C2/m", "property": "electric field gradients and quadrupole couplings", "method": {"name": "r²SCAN+rVV10", "program": "dft", "known_error": "These runs use's own PAW data, which differ from the ground state's."}, "notes": ["The gradients are for atoms at rest. Vzz is the tensor's principal value of largest size. A coupling is the size of eQVzz/h, for the isotope's tabulated quadrupole moment Q (Stone, IAEA, INDC(NDS)-0833, 2021). A site's number counts its element's sites in the structure's order.", "Spin–orbit coupling is left out, which can move the gradients at and beside Au and I. In our tests it moved some heavy elements' by next to nothing, and Bi's in Bi₂Se₃ by over half."], "caution": "The crystal's structure or ground state is in some doubt; see the notes after the results.", "structure": {"cell": {"a": 13.411, "b": 7.923, "c": 8.559, "beta": 119.11}, "sites": [["Rb", "4i", 0.2265, 0, 0.7223], ["Au", "2a", 0, 0, 0], ["Au", "2d", 0, 0.5, 0.5], ["I", "4i", 0.2221, 0, 0.1485], ["I", "8j", 0.0355, 0.2625, 0.3094]], "relaxed_in": "r²SCAN+rVV10", "starting_structure": "a measured one from the Crystallography Open Database"}, "values": {"sites": {"Rb": {"Vzz_1e21_V_per_m2": -0.89, "asymmetry": 0.29, "isotope": "87Rb", "quadrupole_coupling_size_MHz": 2.88, "highest_NQR_line_MHz": 1.46}, "Au1": {"Vzz_1e21_V_per_m2": -33.6, "asymmetry": 0.1, "Vzz_axis": "towards a neighbouring I", "isotope": "197Au", "quadrupole_coupling_size_MHz": 444, "highest_NQR_line_MHz": 222}, "Au2": {"Vzz_1e21_V_per_m2": 9.19, "asymmetry": 0.07, "Vzz_axis": "at 88° to its shortest bond (to I)", "isotope": "197Au", "quadrupole_coupling_size_MHz": 122, "highest_NQR_line_MHz": 60.8}, "I1": {"Vzz_1e21_V_per_m2": 57.3, "asymmetry": 0.02, "isotope": "127I", "quadrupole_coupling_size_MHz": 953, "highest_NQR_line_MHz": 286}, "I2": {"Vzz_1e21_V_per_m2": 81.6, "asymmetry": 0.08, "isotope": "127I", "quadrupole_coupling_size_MHz": 1358, "highest_NQR_line_MHz": 407}}}, "ground_state": {"method": "r²SCAN+rVV10", "program": "dft", "energy_above_hull_meV_per_atom": 0, "magnetic_order": "none"}, "notes_on_the_results": {"notes": ["By Löwdin's projections in the DFT code, Au1's d orbitals hold 9.71 electrons, and dxy + dx²−y² − (dxz + dyz)/2 − dz² is +0.16, with z along the axis of Vzz; Au2's d orbitals hold 9.56 electrons, and dxy + dx²−y² − (dxz + dyz)/2 − dz² is −0.33, with z along the axis of Vzz. These counts move charge from anions to cations, so they compare only between sites with like neighbours, and to about 0.03 electron. A positive imbalance makes Vzz more positive, but uneven p orbitals, which aren't counted, often outweigh it.", "The gradient at Au1 and Au2 is less sure than the known error says. Those of linear gold(I) were 11 to 38% too small, and those of square-planar gold(III) up to 1.9 mm/s off, most of all where the measured one is near zero.", "The remaining notes are on the crystal's structure and ground state.", "In our tests on compounds of Rh, Ir, Pd, Pt or Au with oxygen or a halogen, so narrow a gap in r²SCAN+rVV10 was typically 45 to 65% narrower than HSE06's, which may itself be too wide."]}, "run_times": {"this_property": ["r²SCAN+rVV10 single point with electric field gradients (10 atoms, 100 k-points): 28 s on 4 vCPUs (Intel Xeon).", "r²SCAN+rVV10 single point (10 atoms, 100 k-points): 15 s on 16 vCPUs (AMD EPYC).", "Together these used 5.9 vCPU-minutes."]}}